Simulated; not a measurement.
{"material": "amorphous SiO₂/largely crystalline HfO₂ with an oxide layer of B, at 3.6×10¹⁴ cations/cm²", "family": "thinner and thicker dipole layers between amorphous silica and largely crystalline hafnia", "design": {"dopant": "B", "codopant": null, "share": 50, "cations": 4}, "added_cations_1e14_per_cm2": {"B": 3.63}, "method": "Learned potentials made this structure. NEP89 quenched the two films, and PET-MAD relaxed them, and then, with every mass set to 25 u, melted the middle of the stack at 5000 K, held it at 3200 K for 4.5 ps, cooled it to 1400 K in 9 ps and then to 100 K, and relaxed it. r²SCAN at 500 eV (PAW, Γ point, dipole correction) then relaxed it for up to 12 steps, towards 0.12 eV/Å. Atoms tagged 0 stayed where the potentials put them, and those tagged 2 moved as one body. The undoped stacks' and crystalline oxides' values were calculated beforehand in the DFT code, with the same PAW files. A threshold shift is the vacuum step of a blank, which is the same stack with a layer of HfO₂, less this stack's. The blank's layer has as many cations as this one. What HSE06 adds to the blank is taken from a blank with eight. No cell was tested for whether bonds still join the silica to the hafnia.", "check_against_measurements": "At this dose the method failed its check. With La, Al and Y, mean shifts from the blank were 0.165 V off, where predicting no shift gives 0.166, though the three came out in the measured order. From the stack with no layer, which wasn't the check's zero, they were 0.05 V off. The measured values were interpolated or scaled from other doses, and the other elements and quantities are unchecked at this one. No measured shift was compared for B.", "limits": "There is no silicon channel, gate metal or fixed charge, and the layer was put at the interface by hand. The potentials have no explicit long-range electrostatics. PET-MAD's energies favour large dipoles more than r²SCAN's do, so it probably exaggerates differences between layers. The slab's free faces can set its gap. The melt's height is fixed by an assumed volume for each oxide, which the added thickness mostly repeats.", "note": "This is one small glass. Its step scatters from glass to glass by 0.6 to 1.2 V, depending on the layer, so only the mean of many is a prediction. A state's shares are as the DFT code divides it among the atoms, and another division would give other shares.", "zero_of_the_shifts": "The blank only adds HfO₂ to HfO₂, which should shift nothing, yet its vacuum step lies 0.21 ± 0.05 V from that of the stack with no layer, for an unknown cause. So the zero of these shifts is unsure by about that much, and those from the blank were mostly more negative than the measured ones. This layer's mean shift is negative from the blank and positive from the stack with no layer, so the calculation doesn't show which way it moves a threshold.", "threshold_shift_of_all_cells_V": {"mean": -0.098, "standard_error": 0.08, "cells": 127, "mean_from_the_stack_with_no_layer": 0.111}, "r2SCAN": {"vacuum_step_hafnia_less_silica_eV": -1.978, "slab_gap_eV": 4.411, "highest_filled_state_shares": {"Si": 0.01, "O": 0.95, "Hf": 0.03, "B": 0.01}, "lowest_empty_state_shares": {"Si": 0.0, "O": 0.4, "Hf": 0.6, "B": 0.0}, "threshold_shift_V": 0.911, "largest_force_left_eV_per_angstrom": 0.118, "dopants": {"B": {"effective_coordination_number": 2.98, "oxygen_bond_angstrom": 1.371, "share_of_its_oxygens_on_Si": 0.64, "share_of_its_oxygens_on_Hf": 0.27}}, "Si_O_Si_bridges": 41, "oxygens_on_one_Si": 14, "O_O_bonds": 0}, "structure_from_the_learned_potentials": {"cell_angstrom": [10.5, 10.5, 28.0], "elements": "Si Si Si O O Si O Si O O O O O Si O Si O Si O O O Si O O Si O O O O O Si Si Si O Si Si O Si O O O O Si O Si O O O O O Si Si O O O Si Si O O O Si O O Si O O O O O O O O Hf O O O Hf O O O O O O O O O O O Hf Hf O O O O Hf O Hf Hf Hf Hf Hf O O O O Hf O Hf O Hf Hf O O O O Hf O O Hf O Hf Hf Hf O O Hf Hf O Hf Hf O O O O Hf O O O O O O O O O O O O B B B O O B O", "tags": "1000001001111010101000100000111111001100000110100011111111101111011010001222122122122221111112211121212112121222112111222112211122122121112212211111111111", "positions_angstrom": [[3.516, 6.772, 12.128], [4.351, 6.326, 9.061], [2.448, 8.462, 8.212], [2.838, 4.144, 6.372], [7.627, 9.33, 5.514], [5.653, 1.527, 7.962], [5.165, 0.776, 9.271], [7.677, 0.293, 6.209], [6.146, 0.677, 6.642], [8.953, 3.543, 14.286], [6.994, 8.652, 11.385], [3.81, 6.378, 10.58], [2.387, 4.651, 18.646], [7.079, 5.138, 6.314], [8.658, 2.421, 12.204], [1.261, 4.443, 6.622], [1.844, 4.084, 10.944], [0.442, 7.311, 6.563], [4.521, 9.483, 10.993], [1.574, 8.473, 6.829], [0.241, 3.421, 5.821], [9.214, 2.897, 6.137], [0.275, 3.686, 16.329], [8.537, 1.519, 5.478], [8.112, 7.9, 6.144], [5.745, 7.101, 8.903], [7.882, 7.853, 7.765], [10.353, 6.924, 8.014], [9.962, 3.582, 10.267], [1.127, 8.753, 14.146], [0.124, 7.448, 9.551], [9.726, 2.18, 11.034], [8.274, 7.678, 11.249], [0.402, 6.051, 10.307], [7.291, 6.694, 8.754], [4.309, 4.074, 7.051], [7.515, 5.77, 16.52], [6.197, 6.104, 15.53], [3.362, 9.729, 8.56], [4.557, 2.524, 7.363], [8.149, 4.062, 5.753], [8.451, 0.153, 7.626], [8.473, 1.536, 8.495], [9.544, 8.299, 10.433], [3.937, 10.465, 9.869], [7.405, 5.312, 7.906], [1.411, 8.414, 9.465], [3.285, 7.091, 8.126], [7.002, 2.208, 8.565], [9.685, 7.836, 5.71], [5.567, 8.96, 12.111], [0.014, 3.153, 14.759], [7.887, 6.459, 10.227], [3.115, 5.324, 12.844], [2.839, 2.442, 12.626], [6.261, 0.778, 14.303], [2.113, 1.158, 11.899], [9.076, 1.183, 9.945], [4.896, 1.173, 15.048], [4.376, 4.826, 8.485], [2.225, 3.969, 12.537], [5.065, 4.988, 15.464], [1.03, 3.856, 13.691], [0.704, 4.526, 9.861], [0.984, 4.418, 8.242], [2.817, 0.95, 10.46], [5.899, 10.126, 13.195], [9.368, 2.627, 7.735], [8.292, 2.856, 16.92], [7.318, 6.586, 5.58], [1.026, 5.926, 5.984], [5.529, 4.662, 6.125], [1.112, 9.8, 18.346], [3.852, 6.407, 20.7], [6.339, 1.161, 22.459], [3.852, 9.907, 20.701], [6.838, 2.708, 18.442], [6.382, 6.408, 20.502], [1.135, 6.403, 20.523], [5.431, 2.94, 17.124], [6.338, 4.658, 22.456], [3.54, 1.153, 22.519], [2.796, 10.422, 17.476], [8.779, 8.155, 22.522], [1.094, 4.654, 22.479], [6.339, 8.164, 22.452], [9.109, 2.9, 20.707], [5.296, 9.843, 16.963], [6.569, 9.79, 18.447], [3.846, 8.332, 17.182], [7.8, 8.158, 18.061], [1.115, 8.407, 16.513], [7.692, 4.644, 18.741], [6.381, 9.914, 20.498], [2.391, 6.404, 22.102], [2.212, 10.25, 12.682], [1.463, 6.506, 18.359], [9.092, 4.663, 17.242], [10.226, 1.152, 21.002], [8.892, 1.018, 16.297], [7.632, 9.905, 22.087], [2.518, 8.198, 18.756], [1.136, 9.905, 20.521], [7.788, 0.868, 18.203], [2.847, 2.719, 17.046], [2.391, 2.903, 22.102], [5.284, 8.096, 18.919], [10.224, 4.652, 21.005], [3.162, 8.635, 15.332], [7.632, 6.405, 22.089], [2.391, 9.904, 22.103], [9.108, 9.903, 20.705], [10.456, 8.103, 18.866], [0.407, 1.235, 18.772], [6.384, 2.903, 20.499], [1.228, 3.046, 18.293], [10.371, 1.558, 15.01], [5.282, 1.117, 18.868], [7.632, 2.901, 22.088], [3.539, 8.154, 22.518], [4.97, 4.657, 20.983], [3.953, 4.518, 17.145], [6.555, 6.436, 18.397], [1.136, 2.898, 20.52], [3.854, 2.906, 20.703], [9.458, 8.055, 16.813], [4.297, 1.192, 16.925], [7.439, 0.201, 15.304], [4.969, 8.158, 20.981], [4.972, 1.157, 20.982], [9.868, 10.014, 17.093], [1.095, 8.156, 22.479], [8.778, 4.651, 22.52], [6.899, 6.585, 14.152], [10.225, 8.155, 21.004], [5.103, 4.982, 18.733], [8.735, 7.838, 15.011], [10.329, 6.267, 17.017], [1.096, 1.156, 22.479], [8.782, 1.151, 22.521], [10.34, 4.463, 18.855], [9.109, 6.404, 20.71], [3.538, 4.656, 22.517], [8.688, 7.212, 12.73], [5.571, 7.171, 16.619], [3.036, 6.374, 17.011], [2.315, 7.856, 12.303], [1.81, 8.597, 15.318], [8.19, 2.718, 13.437], [1.904, 8.956, 13.019], [4.847, 7.586, 12.665], [6.991, 2.173, 13.801], [8.116, 7.224, 13.98], [0.551, 1.522, 11.667]]}, "structure_after_r2SCAN": {"cell_angstrom": [10.5, 10.5, 28.0], "elements": "Si Si Si O O Si O Si O O O O O Si O Si O Si O O O Si O O Si O O O O O Si Si Si O Si Si O Si O O O O Si O Si O O O O O Si Si O O O Si Si O O O Si O O Si O O O O O O O O Hf O O O Hf O O O O O O O O O O O Hf Hf O O O O Hf O Hf Hf Hf Hf Hf O O O O Hf O Hf O Hf Hf O O O O Hf O O Hf O Hf Hf Hf O O Hf Hf O Hf Hf O O O O Hf O O O O O O O O O O O O B B B O O B O", "tags": "1000001001111010101000100000111111001100000110100011111111101111011010001222122122122221111112211121212112121222112111222112211122122121112212211111111111", "positions_angstrom": [[3.572, 6.756, 12.12], [4.351, 6.326, 9.061], [2.448, 8.462, 8.212], [2.838, 4.144, 6.372], [7.627, 9.33, 5.514], [5.653, 1.527, 7.962], [5.194, 0.752, 9.266], [7.677, 0.293, 6.209], [6.146, 0.677, 6.642], [9.05, 3.502, 14.312], [7.038, 8.569, 11.321], [3.836, 6.357, 10.579], [2.55, 4.387, 18.516], [7.079, 5.138, 6.314], [8.711, 2.424, 12.215], [1.261, 4.443, 6.622], [1.912, 4.056, 10.901], [0.442, 7.311, 6.563], [4.553, 9.422, 10.952], [1.574, 8.473, 6.829], [0.241, 3.421, 5.821], [9.214, 2.897, 6.137], [0.463, 3.434, 16.237], [8.537, 1.519, 5.478], [8.112, 7.9, 6.144], [5.745, 7.101, 8.903], [7.882, 7.853, 7.765], [10.353, 6.924, 8.014], [10.002, 3.577, 10.278], [1.198, 8.679, 14.125], [0.155, 7.424, 9.546], [9.752, 2.173, 11.026], [8.321, 7.607, 11.212], [0.45, 6.037, 10.31], [7.291, 6.694, 8.754], [4.309, 4.074, 7.051], [7.601, 5.411, 16.381], [6.305, 5.796, 15.397], [3.362, 9.729, 8.56], [4.557, 2.524, 7.363], [8.149, 4.062, 5.753], [8.451, 0.153, 7.626], [8.473, 1.536, 8.495], [9.571, 8.267, 10.417], [3.97, 10.44, 9.859], [7.405, 5.312, 7.906], [1.429, 8.4, 9.47], [3.285, 7.091, 8.126], [7.002, 2.208, 8.565], [9.685, 7.836, 5.71], [5.626, 8.905, 12.042], [0.12, 3.019, 14.655], [7.926, 6.399, 10.194], [3.16, 5.307, 12.825], [2.893, 2.416, 12.611], [6.39, 0.678, 14.218], [2.144, 1.141, 11.89], [9.076, 1.186, 9.947], [5.005, 0.99, 14.961], [4.376, 4.826, 8.485], [2.292, 3.947, 12.488], [5.16, 4.694, 15.332], [1.076, 3.824, 13.613], [0.741, 4.513, 9.856], [0.984, 4.418, 8.242], [2.866, 0.924, 10.469], [6.019, 10.094, 13.065], [9.368, 2.627, 7.735], [8.505, 2.564, 16.84], [7.318, 6.586, 5.58], [1.026, 5.926, 5.984], [5.529, 4.662, 6.125], [1.294, 9.532, 18.216], [4.041, 6.129, 20.557], [6.528, 0.883, 22.316], [4.041, 9.629, 20.559], [7.034, 2.42, 18.311], [6.571, 6.13, 20.36], [1.324, 6.125, 20.381], [5.61, 2.672, 17.031], [6.528, 4.38, 22.314], [3.729, 0.875, 22.377], [2.961, 10.118, 17.312], [8.968, 7.877, 22.38], [1.283, 4.376, 22.337], [6.528, 7.886, 22.31], [9.298, 2.622, 20.565], [5.464, 9.562, 16.811], [6.73, 9.495, 18.3], [3.998, 8.046, 17.027], [7.968, 7.868, 17.925], [1.307, 8.089, 16.43], [7.872, 4.375, 18.623], [6.57, 9.636, 20.356], [2.58, 6.126, 21.96], [2.223, 10.242, 12.693], [1.626, 6.24, 18.211], [9.238, 4.4, 17.104], [10.416, 0.874, 20.86], [9.076, 0.758, 16.144], [7.821, 9.627, 21.944], [2.697, 7.919, 18.63], [1.325, 9.627, 20.379], [7.959, 0.555, 18.033], [3.016, 2.425, 16.98], [2.58, 2.625, 21.96], [5.453, 7.818, 18.775], [10.413, 4.374, 20.862], [3.298, 8.334, 15.168], [7.821, 6.127, 21.947], [2.58, 9.626, 21.961], [9.298, 9.625, 20.563], [10.627, 7.843, 18.727], [0.572, 0.961, 18.636], [6.573, 2.625, 20.357], [1.38, 2.786, 18.173], [10.443, 1.414, 14.784], [5.466, 0.821, 18.733], [7.821, 2.623, 21.946], [3.728, 7.876, 22.376], [5.159, 4.379, 20.841], [4.104, 4.232, 17.044], [6.716, 6.151, 18.257], [1.325, 2.62, 20.378], [4.044, 2.628, 20.561], [9.635, 7.804, 16.697], [4.458, 0.912, 16.83], [7.579, 0.03, 15.157], [5.158, 7.88, 20.838], [5.161, 0.879, 20.84], [10.089, 9.758, 16.895], [1.284, 7.878, 22.337], [8.967, 4.373, 22.378], [6.984, 6.302, 14.021], [10.414, 7.877, 20.862], [5.267, 4.719, 18.605], [8.763, 7.588, 14.969], [10.462, 6.004, 16.878], [1.285, 0.878, 22.337], [8.971, 0.873, 22.379], [10.509, 4.212, 18.722], [9.298, 6.126, 20.568], [3.727, 4.378, 22.375], [8.753, 7.104, 12.668], [5.72, 6.885, 16.482], [3.194, 6.094, 16.878], [2.391, 7.862, 12.26], [1.948, 8.358, 15.221], [8.266, 2.692, 13.456], [1.957, 8.936, 12.993], [4.92, 7.547, 12.648], [7.085, 2.129, 13.844], [8.172, 7.008, 13.903], [0.59, 1.517, 11.638]]}, "run_times": ["melt and quench of 2 cells with the learned potential PET-MAD, 64 runs (154 atoms): 2,157 to 5,452 s each on 4 vCPUs (AMD EPYC, Intel Xeon).", "r²SCAN relaxation, 128 runs (154 atoms): 102 to 802 s each on 16 vCPUs (AMD EPYC, Intel Xeon).", "HSE06 single point, 4 runs (154 atoms): 323 to 417 s each on 16 vCPUs (AMD EPYC)."]}